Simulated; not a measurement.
{"formula": "Y4RuIr3", "space_group": "P4/mmm", "property": "relaxed structure and formation energy", "method": {"name": "r²SCAN", "program": "our DFT code", "known_error": "On alloys and other crystals with few anions or none in our tests, it missed measured formation enthalpies by 0.05 eV per atom and volumes by 1.5% on average. Its competing phases and elements may have used any of our builds. Put on one zero, their energies agreed within 0.13 meV per atom in nine of ten, but about one magnetic run in fifty ended in another state."}, "notes": ["A learned potential took the relaxation's first steps, and DFT finished it. No distortion of lower symmetry was looked for, except any that an order of spins or orbitals brings, so the crystal may be unstable against one.", "The values with spin–orbit coupling rest on a further run, with no atom moved. All the others leave it out. In our tests on six compounds, our DFT code and VASP differed by 0.01 eV per atom on average in the coupling's effect on the formation energy.", "The hull is built from a list of measured and predicted phases of these elements, in the same method. Most of those were relaxed by a learned potential and then loosely by DFT, which in a few left the potential's cell as it was.", "In our tests the cohesive energies of 22 transition metals missed by 0.4 eV per atom on average, and a compound carries its elements' errors in proportion.", "The states at the Fermi level are averaged over about 0.1 eV.", "A label such as Y1 counts that element's sites, in the structure's order.", "The formation energy is relative to hcp Y (ferromagnetic in r²SCAN, unlike the real metal; the moments lower that metal by about 40 meV per Y atom), hcp Ru and fcc Ir."], "values": {"formation_energy_eV_per_atom": -0.732, "energy_above_hull_meV_per_atom": 33, "cohesive_energy_eV_per_atom": 6.25, "band_gap_eV": 0.0, "states_at_fermi_level_per_eV_per_atom": 0.36, "unenhanced_sommerfeld_coefficient_mJ_per_K2_per_mol_of_atoms": 0.84, "density_g_per_cm3": 10.83, "volume_Å3_per_atom": 19.81, "magnetic_order": "none", "list_of_orders": [{"order": "parallel spins (0.2 μB on Ir)", "energy_meV_per_magnetic_atom": 0}, {"order": "spins opposed in all of the Ir1–Ir1 pairs at 13.60 Å (0.2 μB on Ir)", "energy_meV_per_magnetic_atom": 0.1}, {"order": "no moments", "energy_meV_per_magnetic_atom": 2.0}], "formation_energy_with_spin_orbit_eV_per_atom": -0.714, "band_gap_with_spin_orbit_eV": 0.0, "states_at_fermi_level_with_spin_orbit_per_eV_per_atom": 0.34, "dimensions_of_bonding": 3, "is_polar": false, "nearest_neighbours_Å": {"Y–Ru": 2.94, "Y–Ir": 2.95}, "neighbours": {"Y1": "4 Ru at 2.94 Å, 4 Ir at 2.97 Å and 6 Y (1 at 3.34, 4 at 3.41 and 1 at 3.42 Å)", "Y2": "8 Ir (4 at 2.95 and 4 at 2.96 Å) and 6 Y (4 at 3.41 and 2 at 3.42 Å)", "Ru": "8 Y at 2.94 Å, 2 Ir at 3.39 Å and 4 Ru at 3.41 Å", "Ir1": "8 Y at 2.96 Å and 6 Ir (2 at 3.40 and 4 at 3.41 Å)", "Ir2": "8 Y (4 at 2.95 and 4 at 2.97 Å), 1 Ru at 3.39 Å and 5 Ir (1 at 3.40 and 4 at 3.41 Å)"}, "lowest_mixture_of_other_formulas": [{"formula": "Y4Ir3", "space_group": "R-3m", "share_of_atoms": 0.7, "formation_energy_eV_per_atom": -0.859, "structure_is_from": "Alexandria"}, {"formula": "Y2Ru3Ir", "space_group": "P6_3/mmc", "share_of_atoms": 0.25, "formation_energy_eV_per_atom": -0.479, "structure_is_by_analogy": true}, {"formula": "YIr2", "space_group": "Fd-3m", "share_of_atoms": 0.05, "formation_energy_eV_per_atom": -0.872, "structure_is_from": "the Materials Project"}], "energy_above_that_mixture_meV_per_atom": 33}, "structure": {"cell": {"a": 3.414, "c": 13.596}, "sites": [["Y", "2g", 0, 0, 0.1229], ["Y", "2g", 0, 0, 0.3741], ["Ru", "1c", 0.5, 0.5, 0], ["Ir", "1d", 0.5, 0.5, 0.5], ["Ir", "2h", 0.5, 0.5, 0.2496]], "relaxed_in": "r²SCAN", "before_relaxation": {"source": "a calculated one from the Alexandria database", "space_group": "P4/mmm", "cell": {"a": 3.453, "c": 13.527}, "sites": [["Y", "2g", 0, 0, 0.1232], ["Y", "2g", 0, 0, 0.3746], ["Ru", "1c", 0.5, 0.5, 0], ["Ir", "1d", 0.5, 0.5, 0.5], ["Ir", "2h", 0.5, 0.5, 0.2505]]}}, "notes_on_the_results": {"notes": ["Another structure of this formula, one built by analogy with a form of LiY₄Ir₃, in space group I4/mmm, lies 12 meV per atom below the crystal. That structure has a formation energy of −0.744 eV per atom and 19.8 Å³ per atom, and is listed with 8 atoms in its primitive cell. On its own mesh of k-points, that structure's gap is zero in r²SCAN.", "This is the lowest state found from seven collinear starts. The list's distances and energies, per magnetic atom, are from rougher runs with fewer k-points, on the structure relaxed from parallel spins. With the two compared states relaxed and with the full k-points, this state lies 0.8 meV per magnetic atom below parallel spins. The atoms that count as magnetic here are 1/3 of the Ir."]}, "run_times": {"relaxation_and_ground_state": ["The learned potential PET-MAD, first guess at the structure, which DFT may not use (8 atoms): 11 s on 4 vCPUs (Intel Xeon).", "Our DFT code, r²SCAN single point, 16 runs: from 8 s (8 atoms, 256 k-points, light settings) to 75 s (16 atoms, 128 k-points, spin-polarised, light settings) on 4 vCPUs, summing to 9.2 min.", "Our DFT code, r²SCAN single point, 7 runs (16 atoms, spin-polarised): from 16 s (128 k-points, light settings) to 71 s (288 k-points) on 16 vCPUs, summing to 3.6 min.", "Our DFT code, r²SCAN relaxation, 4 runs (8 atoms): from 9 s (576 k-points, 4 steps) to 23 s (256 k-points, spin-polarised, 6 steps) on 16 vCPUs (AMD EPYC), summing to 58 s.", "Our DFT code, r²SCAN relaxation (8 atoms, 256 k-points, 4 steps): 12 s on 4 vCPUs (Intel Xeon).", "Our DFT code, r²SCAN single point with band energies (8 atoms, 256 k-points, bands at 162 k-points): 7 s on 16 vCPUs (AMD EPYC).", "Our DFT code, r²SCAN single point with density of states (8 atoms, 144 k-points, 1,152-point k-mesh for the density of states): 16 s on 4 vCPUs (AMD EPYC).", "Our DFT code, r²SCAN+SOC single point with density of states (8 atoms, 144 k-points, 1,152-point k-mesh for the density of states): 15 s on 16 vCPUs (AMD EPYC).", "Together these used 2.0 vCPU-hours."]}}